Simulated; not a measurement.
{"fragment": "SiICH3", "formula": "SiCH3I", "face": "Mo₃Si(110)", "about": "Part of a network of reactions for the thermal atomic layer deposition of Mo3Si on itself. The slab was cut from the crystal at rev-vdW-DF2's lattice (a = 4.891 Å), and is 6.7 Å thick, with its lowest 44% of atoms held and Si outermost. In rev-vdW-DF2 it had the lowest surface energy of 15 endings of 5 low-index faces that aren't polar, each in its smallest cell, at chemical potentials midway between those of the film's equilibria with its two neighbouring solids. In rev-vdW-DF2's tests of this slab with Cl, CO and an adatom, a finer k-mesh than the energies' moved an energy of adsorption by up to 0.008 eV (0.5%), a wider cell (where the site was the same) by 0.005 eV (0.3%), and more held layers by 0.05 eV (3.1%), where the percentages are of those energies' mean size.", "method": "Plane-wave PAW DFT. rev-vdW-DF2 made the structures and vibrations, from starts that learned potentials proposed, and r²SCAN+rVV10, optB88-vdW and RPBE are single points on those structures. optB88-vdW is close kin to rev-vdW-DF2, so their agreement shows little, and RPBE has no dispersion, so it binds large fragments too weakly. A star marks what is adsorbed. Each fragment is alone in its cell on a clean face, where a film that grows is crowded and rough. Energies are electronic, with no zero-point energy unless they say so. The slab is Mo48Si24, with its lowest 32 atoms held, in a cell of 1.35 nm² by 25 Å, with a dipole correction. Its k-mesh is 2×2 shifted for structures and 3×3 shifted for energies, which are extrapolated from a Gaussian smearing of 0.2 eV. Each energy had a search for lower electronic states. rev-vdW-DF2's also tested for a magnet, and the other methods have spin only where it found one. Free molecules and solids were relaxed in rev-vdW-DF2 too, in cells and meshes of their own, and each method has one cutoff for them and the slab. Atoms count as bonded within 1.22 times the sum of their covalent radii plus 0.1 Å, and hollows of different stacking aren't told apart. Wavenumbers are with the slab held still, so by the reduced mass the stretch of a bond to one of its atoms is too low, by up to about half where that atom is much the lighter.", "search": "The learned potential PET-MAD relaxed 112 starts, which were made by docking it at random sites. It then tried 64 changes to the lowest. Another learned potential relaxed 144 more starts. DFT relaxed 4 of the proposed structures.", "known_errors": ["Against 9 binding energies of H, O and small molecules on Ru, Rh and Ir, derived from measurements, the mean absolute error was 0.33 eV (29% of the mean size) in rev-vdW-DF2, 0.49 (43%) in r²SCAN+rVV10, 0.33 (29%) in optB88-vdW and 0.29 (25%) in RPBE. In rev-vdW-DF2, all of them were too strong. RPBE's error is mostly that of NH₃ and two alkanes, which it binds too weakly or not at all. In rev-vdW-DF2, 7 differences between them of over 0.2 eV (0.61 on average) were 25% off, and 100% had the right sign. So rev-vdW-DF2 missed our pass mark (0.2 eV and 25%, with differences under 50% off and 85% right in sign). Trends between faces are barely tested. No measured case had a halogen, a precursor or a large ligand, or was on Mo or a compound.", "A random 75 early fragments were searched again, about three times as hard and from another seed. In rev-vdW-DF2 that found a state over 0.1 eV lower (3% of a mean formation energy) in 6 of them, by at most 0.8 eV. The larger ones among them had had about 50 to 65 starts on PET-MAD, where later ones have 112."], "first_starts_that_became_something_else_on_PET-MAD": {"SiCH3* + I*": 42}, "formation_energy_eV": {"reaction": "CH4(g) + SiH4(g) + HI(g) → SiICH3* + 3 H2(g)", "rev-vdW-DF2": -1.8, "r²SCAN+rVV10": -1.77, "optB88-vdW": -1.76, "RPBE": -0.87, "range": "0.93 eV, 60% of their mean size (0.04 eV without RPBE)", "signs": "agree"}, "in_rev-vdW-DF2": {"bonded": "Si to 1 Mo and 1 Si; I to 1 Mo", "bonds_to_the_slab_Å": {"Si5–Si(s)": [2.38], "Si5–Mo(s)": [2.46], "I6–Mo(s)": [2.97]}, "own_bonds_Å": {"C1–H2": 1.1, "C1–H3": 1.1, "C1–H4": 1.1, "C1–Si5": 1.89, "Si5–I6": 2.67}, "bader_charge_e": -0.11, "bader_charges_e": {"C1": -0.71, "H2": 0.03, "H3": 0.03, "H4": 0.03, "Si5": 0.92, "I6": -0.41}, "work_function_eV": {"clean": 4.7, "with_it": 4.46}, "d_band_centre_of_the_bonded_atoms_when_clean_eV": -0.28, "largest_move_of_a_slab_atom_Å": 0.14, "wavenumbers_cm-1": "43 49 84 88 127 159 183 224 277 676 745 758 1212 1389 1397 2939 3018 3038", "poses_and_their_eV_above_it_on_the_structures_mesh": [["Si to 1 Mo and 1 Si; I to 1 Mo", 0.0], ["Si to 1 Mo and 1 Si; I to 1 Mo", 0.16], ["Si to 2 Mo and 2 Si; I to 1 Mo", 0.32], ["Si to 1 Mo and 1 Si", 0.35]], "structure_Å": "C1 0.00 0.00 3.25; H2 -0.51 -0.86 3.70; H3 -0.74 0.77 3.00; H4 0.71 0.42 3.98; Si5 0.93 -0.49 1.68; I6 2.29 -2.64 2.48; Mo(s) 1.66 0.40 -0.50; Si(s) -0.02 -1.86 -0.02; Mo(s) 2.46 -2.68 -0.49"}, "run_times": ["a search for a fragment's poses with the learned potential PET-MAD (78 atoms): 408 s on 16 vCPUs (AMD EPYC).", "relaxations with a learned potential, and not DFT (78 atoms): 18 s on one shared H100.", "rev-vdW-DF2 relaxation of a slab, 5 runs (72 to 78 atoms): 31 to 163 s each on 16 vCPUs (AMD EPYC).", "rev-vdW-DF2 single point on a slab, with a search for lower electronic states, 3 runs (72 to 78 atoms): 15 to 852 s each on 16 vCPUs (AMD EPYC, Intel Xeon).", "r²SCAN+rVV10 single point on a slab, with a search for lower electronic states, 2 runs (72 to 78 atoms): 108 to 153 s each on 16 vCPUs (AMD EPYC).", "optB88-vdW single point on a slab, with a search for lower electronic states, 2 runs (72 to 78 atoms): 43 to 158 s each on 16 vCPUs (AMD EPYC, Intel Xeon).", "RPBE single point on a slab, with a search for lower electronic states, 2 runs (72 to 78 atoms): 35 to 41 s each on 16 vCPUs (AMD EPYC).", "rev-vdW-DF2 force constants of an adsorbate by finite differences in the DFT code (78 atoms): 747 s on 16 vCPUs (AMD EPYC)."]}